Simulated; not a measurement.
{"series": "dissociative adsorption, as the site's atoms change (reaction: SiHCl₃(g) → SiHCl₂* + Cl*; crystal: Si; face: (110); cover of the other sites: H; site: two bonded surface atoms)", "what_changes": "the site's atoms", "about": "These values are gathered from the members' own records, and the series may have further members that aren't given here. A pair of members is compared in the methods that have both. The methods disagree on it if two put it in opposite orders, each by more than any stated margin, and it's otherwise too close to tell if one is within that margin. Signs are counted likewise. A percentage is null where the mean size is within the margin. Agreement between methods doesn't show that they're right.", "quantities": [{"quantity": "the barrier from the lowest earlier minimum on the surface to the saddle, in eV", "methods_and_checks": ["Plane-wave PAW DFT on slabs in the DFT code, with no zero-point terms. A learned potential proposed the structures, r²SCAN+rVV10 converged them, and any other method is a single point on those. This sort of step missed our check against measurements. Against 3 measured activation energies of hydrides' and HCl's sticking on Si(001) and Ge(001), with zero-point terms added and the lowest of our mechanisms for each, r²SCAN+rVV10 was off by 0.33 eV on average (98% of their mean size), and too low in each. On the same structures the error was 0.26 eV (77%) in HSE06-D3(BJ), 0.21 eV (62%) in rev-vdW-DF2, 0.19 eV (57%) in RPBE. An apparent activation energy of sticking is only a rough measure of the saddle's energy from the gas. RPBE has no dispersion term, so can put a state that dispersion binds, as it does a large adsorbed molecule, far too high. The methods' agreement is therefore also counted without it. A value “on a cluster” is a hybrid's on the slab, corrected to the named method on a cluster that is cut from it, and so isn't independent of that hybrid's."], "members": [{"member": "at two bonded surface atoms (bare Ge and bare Ge)", "r²SCAN+rVV10": 0.42, "CCSD(T) on a cluster": 0.52, "HSE06-D3(BJ)": 0.44, "rev-vdW-DF2": 0.47, "RPBE": 0.65, "ωB97M-V on a cluster": 0.5}, {"member": "at two bonded surface atoms (bare Si and bare Ge)", "r²SCAN+rVV10": 0.27, "CCSD(T) on a cluster": 0.37, "HSE06-D3(BJ)": 0.29, "rev-vdW-DF2": 0.32, "RPBE": 0.48, "ωB97M-V on a cluster": 0.33}, {"member": "at two bonded surface atoms (bare Si and bare Si)", "r²SCAN+rVV10": 0.19, "CCSD(T) on a cluster": 0.28, "HSE06-D3(BJ)": 0.18, "rev-vdW-DF2": 0.2, "RPBE": 0.34, "ωB97M-V on a cluster": 0.23}], "agreement": {"margin": 0.03, "all methods but CCSD(T) on a cluster and RPBE and ωB97M-V on a cluster": {"on_each_member's_sign": {"agree": 3, "disagree": 0}, "on_each_pair's_order": {"agree": 3, "disagree": 0}}, "all methods": {"on_each_member's_sign": {"agree": 3, "disagree": 0}, "on_each_pair's_order": {"agree": 3, "disagree": 0}}, "HSE06-D3(BJ) against r²SCAN+rVV10": {"on_each_member's_sign": {"agree": 3, "disagree": 0}, "on_each_pair's_order": {"agree": 3, "disagree": 0}, "mean_difference": 0.01, "mean_absolute_difference_as_percent_of_the_mean_size": 5.7, "mean_absolute_difference_in_changes_between_members_as_percent_of_their_mean_size": 13.0}, "rev-vdW-DF2 against r²SCAN+rVV10": {"on_each_member's_sign": {"agree": 3, "disagree": 0}, "on_each_pair's_order": {"agree": 3, "disagree": 0}, "mean_difference": 0.0367, "mean_absolute_difference_as_percent_of_the_mean_size": 12.5, "mean_absolute_difference_in_changes_between_members_as_percent_of_their_mean_size": 17.4}, "CCSD(T) on a cluster against r²SCAN+rVV10": {"on_each_member's_sign": {"agree": 3, "disagree": 0}, "on_each_pair's_order": {"agree": 3, "disagree": 0}, "mean_difference": 0.0967, "mean_absolute_difference_as_percent_of_the_mean_size": 33.0, "mean_absolute_difference_in_changes_between_members_as_percent_of_their_mean_size": 4.3}, "RPBE against r²SCAN+rVV10": {"on_each_member's_sign": {"agree": 3, "disagree": 0}, "on_each_pair's_order": {"agree": 3, "disagree": 0}, "mean_difference": 0.197, "mean_absolute_difference_as_percent_of_the_mean_size": 67.0, "mean_absolute_difference_in_changes_between_members_as_percent_of_their_mean_size": 34.8}, "ωB97M-V on a cluster against r²SCAN+rVV10": {"on_each_member's_sign": {"agree": 3, "disagree": 0}, "on_each_pair's_order": {"agree": 3, "disagree": 0}, "mean_difference": 0.06, "mean_absolute_difference_as_percent_of_the_mean_size": 20.5, "mean_absolute_difference_in_changes_between_members_as_percent_of_their_mean_size": 17.4}}}, {"quantity": "the largest rise on the whole way from the reactants to the products, any desorption included, in eV", "methods_and_checks": ["Plane-wave PAW DFT on slabs in the DFT code, with no zero-point terms. A learned potential proposed the structures, r²SCAN+rVV10 converged them, and any other method is a single point on those. This sort of step missed our check against measurements. Against 3 measured activation energies of hydrides' and HCl's sticking on Si(001) and Ge(001), with zero-point terms added and the lowest of our mechanisms for each, r²SCAN+rVV10 was off by 0.33 eV on average (98% of their mean size), and too low in each. On the same structures the error was 0.26 eV (77%) in HSE06-D3(BJ), 0.21 eV (62%) in rev-vdW-DF2, 0.19 eV (57%) in RPBE. An apparent activation energy of sticking is only a rough measure of the saddle's energy from the gas. RPBE has no dispersion term, so can put a state that dispersion binds, as it does a large adsorbed molecule, far too high. The methods' agreement is therefore also counted without it. A value “on a cluster” is a hybrid's on the slab, corrected to the named method on a cluster that is cut from it, and so isn't independent of that hybrid's."], "members": [{"member": "at two bonded surface atoms (bare Ge and bare Ge)", "r²SCAN+rVV10": 0.42, "CCSD(T) on a cluster": 0.52, "HSE06-D3(BJ)": 0.44, "rev-vdW-DF2": 0.47, "RPBE": 0.88, "ωB97M-V on a cluster": 0.5}, {"member": "at two bonded surface atoms (bare Si and bare Ge)", "r²SCAN+rVV10": 0.27, "CCSD(T) on a cluster": 0.37, "HSE06-D3(BJ)": 0.29, "rev-vdW-DF2": 0.32, "RPBE": 0.73, "ωB97M-V on a cluster": 0.33}, {"member": "at two bonded surface atoms (bare Si and bare Si)", "r²SCAN+rVV10": 0.19, "CCSD(T) on a cluster": 0.28, "HSE06-D3(BJ)": 0.18, "rev-vdW-DF2": 0.2, "RPBE": 0.56, "ωB97M-V on a cluster": 0.23}], "agreement": {"margin": 0.03, "all methods but CCSD(T) on a cluster and RPBE and ωB97M-V on a cluster": {"on_each_member's_sign": {"agree": 3, "disagree": 0}, "on_each_pair's_order": {"agree": 3, "disagree": 0}}, "all methods": {"on_each_member's_sign": {"agree": 3, "disagree": 0}, "on_each_pair's_order": {"agree": 3, "disagree": 0}}, "HSE06-D3(BJ) against r²SCAN+rVV10": {"on_each_member's_sign": {"agree": 3, "disagree": 0}, "on_each_pair's_order": {"agree": 3, "disagree": 0}, "mean_difference": 0.01, "mean_absolute_difference_as_percent_of_the_mean_size": 5.7, "mean_absolute_difference_in_changes_between_members_as_percent_of_their_mean_size": 13.0}, "rev-vdW-DF2 against r²SCAN+rVV10": {"on_each_member's_sign": {"agree": 3, "disagree": 0}, "on_each_pair's_order": {"agree": 3, "disagree": 0}, "mean_difference": 0.0367, "mean_absolute_difference_as_percent_of_the_mean_size": 12.5, "mean_absolute_difference_in_changes_between_members_as_percent_of_their_mean_size": 17.4}, "CCSD(T) on a cluster against r²SCAN+rVV10": {"on_each_member's_sign": {"agree": 3, "disagree": 0}, "on_each_pair's_order": {"agree": 3, "disagree": 0}, "mean_difference": 0.0967, "mean_absolute_difference_as_percent_of_the_mean_size": 33.0, "mean_absolute_difference_in_changes_between_members_as_percent_of_their_mean_size": 4.3}, "RPBE against r²SCAN+rVV10": {"on_each_member's_sign": {"agree": 3, "disagree": 0}, "on_each_pair's_order": {"agree": 3, "disagree": 0}, "mean_difference": 0.43, "mean_absolute_difference_as_percent_of_the_mean_size": 146.6, "mean_absolute_difference_in_changes_between_members_as_percent_of_their_mean_size": 39.1}, "ωB97M-V on a cluster against r²SCAN+rVV10": {"on_each_member's_sign": {"agree": 3, "disagree": 0}, "on_each_pair's_order": {"agree": 3, "disagree": 0}, "mean_difference": 0.06, "mean_absolute_difference_as_percent_of_the_mean_size": 20.5, "mean_absolute_difference_in_changes_between_members_as_percent_of_their_mean_size": 17.4}}}, {"quantity": "the saddle's energy from the gas, in eV", "methods_and_checks": ["Plane-wave PAW DFT on slabs in the DFT code, with no zero-point terms. A learned potential proposed the structures, r²SCAN+rVV10 converged them, and any other method is a single point on those. This sort of step missed our check against measurements. Against 3 measured activation energies of hydrides' and HCl's sticking on Si(001) and Ge(001), with zero-point terms added and the lowest of our mechanisms for each, r²SCAN+rVV10 was off by 0.33 eV on average (98% of their mean size), and too low in each. On the same structures the error was 0.26 eV (77%) in HSE06-D3(BJ), 0.21 eV (62%) in rev-vdW-DF2, 0.19 eV (57%) in RPBE. An apparent activation energy of sticking is only a rough measure of the saddle's energy from the gas. RPBE has no dispersion term, so can put a state that dispersion binds, as it does a large adsorbed molecule, far too high. The methods' agreement is therefore also counted without it. A value “on a cluster” is a hybrid's on the slab, corrected to the named method on a cluster that is cut from it, and so isn't independent of that hybrid's."], "members": [{"member": "at two bonded surface atoms (bare Ge and bare Ge)", "r²SCAN+rVV10": 0.05, "CCSD(T) on a cluster": 0.08, "HSE06-D3(BJ)": -0.08, "rev-vdW-DF2": 0.12, "RPBE": 0.88, "ωB97M-V on a cluster": 0.01}, {"member": "at two bonded surface atoms (bare Si and bare Ge)", "r²SCAN+rVV10": -0.09, "CCSD(T) on a cluster": -0.07, "HSE06-D3(BJ)": -0.24, "rev-vdW-DF2": -0.04, "RPBE": 0.73, "ωB97M-V on a cluster": -0.16}, {"member": "at two bonded surface atoms (bare Si and bare Si)", "r²SCAN+rVV10": -0.18, "CCSD(T) on a cluster": -0.14, "HSE06-D3(BJ)": -0.37, "rev-vdW-DF2": -0.17, "RPBE": 0.56, "ωB97M-V on a cluster": -0.27}], "agreement": {"margin": 0.03, "all methods but CCSD(T) on a cluster and RPBE and ωB97M-V on a cluster": {"on_each_member's_sign": {"agree": 2, "disagree": 1}, "on_each_pair's_order": {"agree": 3, "disagree": 0}}, "all methods": {"on_each_member's_sign": {"agree": 0, "disagree": 3}, "on_each_pair's_order": {"agree": 3, "disagree": 0}}, "HSE06-D3(BJ) against r²SCAN+rVV10": {"on_each_member's_sign": {"agree": 2, "disagree": 1}, "on_each_pair's_order": {"agree": 3, "disagree": 0}, "mean_difference": -0.157, "mean_absolute_difference_as_percent_of_the_mean_size": 146.9, "mean_absolute_difference_in_changes_between_members_as_percent_of_their_mean_size": 26.1}, "rev-vdW-DF2 against r²SCAN+rVV10": {"on_each_member's_sign": {"agree": 3, "disagree": 0}, "on_each_pair's_order": {"agree": 3, "disagree": 0}, "mean_difference": 0.0433, "mean_absolute_difference_as_percent_of_the_mean_size": 40.6, "mean_absolute_difference_in_changes_between_members_as_percent_of_their_mean_size": 26.1}, "CCSD(T) on a cluster against r²SCAN+rVV10": {"on_each_member's_sign": {"agree": 3, "disagree": 0}, "on_each_pair's_order": {"agree": 3, "disagree": 0}, "mean_difference": 0.03, "mean_absolute_difference_as_percent_of_the_mean_size": 28.1, "mean_absolute_difference_in_changes_between_members_as_percent_of_their_mean_size": 8.7}, "RPBE against r²SCAN+rVV10": {"on_each_member's_sign": {"agree": 1, "disagree": 2}, "on_each_pair's_order": {"agree": 3, "disagree": 0}, "mean_difference": 0.797, "mean_absolute_difference_as_percent_of_the_mean_size": 746.9, "mean_absolute_difference_in_changes_between_members_as_percent_of_their_mean_size": 39.1}, "ωB97M-V on a cluster against r²SCAN+rVV10": {"on_each_member's_sign": {"agree": 2, "disagree": 0, "too_close_to_tell": 1}, "on_each_pair's_order": {"agree": 3, "disagree": 0}, "mean_difference": -0.0667, "mean_absolute_difference_as_percent_of_the_mean_size": 62.5, "mean_absolute_difference_in_changes_between_members_as_percent_of_their_mean_size": 21.7}}}, {"quantity": "the adsorption energy, in eV", "methods_and_checks": ["Plane-wave PAW DFT on slabs in the DFT code, with no zero-point terms. A learned potential proposed the structures, r²SCAN+rVV10 converged them, and any other method is a single point on those. This sort of step missed our check against measurements. Against 3 measured activation energies of hydrides' and HCl's sticking on Si(001) and Ge(001), with zero-point terms added and the lowest of our mechanisms for each, r²SCAN+rVV10 was off by 0.33 eV on average (98% of their mean size), and too low in each. On the same structures the error was 0.26 eV (77%) in HSE06-D3(BJ), 0.21 eV (62%) in rev-vdW-DF2, 0.19 eV (57%) in RPBE. An apparent activation energy of sticking is only a rough measure of the saddle's energy from the gas. RPBE has no dispersion term, so can put a state that dispersion binds, as it does a large adsorbed molecule, far too high. The methods' agreement is therefore also counted without it. A value “on a cluster” is a hybrid's on the slab, corrected to the named method on a cluster that is cut from it, and so isn't independent of that hybrid's."], "members": [{"member": "at two bonded surface atoms (bare Ge and bare Ge)", "r²SCAN+rVV10": -0.37, "CCSD(T) on a cluster": -0.44, "HSE06-D3(BJ)": -0.52, "rev-vdW-DF2": -0.35, "RPBE": 0.23, "ωB97M-V on a cluster": -0.49}, {"member": "at two bonded surface atoms (bare Si and bare Ge)", "r²SCAN+rVV10": -0.36, "CCSD(T) on a cluster": -0.44, "HSE06-D3(BJ)": -0.53, "rev-vdW-DF2": -0.36, "RPBE": 0.25, "ωB97M-V on a cluster": -0.49}, {"member": "at two bonded surface atoms (bare Si and bare Si)", "r²SCAN+rVV10": -0.37, "CCSD(T) on a cluster": -0.43, "HSE06-D3(BJ)": -0.54, "rev-vdW-DF2": -0.38, "RPBE": 0.22, "ωB97M-V on a cluster": -0.5}], "agreement": {"margin": 0.03, "all methods but CCSD(T) on a cluster and RPBE and ωB97M-V on a cluster": {"on_each_member's_sign": {"agree": 3, "disagree": 0}, "on_each_pair's_order": {"agree": 0, "disagree": 0, "too_close_to_tell": 3}}, "all methods": {"on_each_member's_sign": {"agree": 0, "disagree": 3}, "on_each_pair's_order": {"agree": 0, "disagree": 0, "too_close_to_tell": 3}}, "HSE06-D3(BJ) against r²SCAN+rVV10": {"on_each_member's_sign": {"agree": 3, "disagree": 0}, "on_each_pair's_order": {"agree": 0, "disagree": 0, "too_close_to_tell": 3}, "mean_difference": -0.163, "mean_absolute_difference_as_percent_of_the_mean_size": 44.5, "mean_absolute_difference_in_changes_between_members_as_percent_of_their_mean_size": null}, "rev-vdW-DF2 against r²SCAN+rVV10": {"on_each_member's_sign": {"agree": 3, "disagree": 0}, "on_each_pair's_order": {"agree": 0, "disagree": 0, "too_close_to_tell": 3}, "mean_difference": 0.00333, "mean_absolute_difference_as_percent_of_the_mean_size": 2.7, "mean_absolute_difference_in_changes_between_members_as_percent_of_their_mean_size": null}, "CCSD(T) on a cluster against r²SCAN+rVV10": {"on_each_member's_sign": {"agree": 3, "disagree": 0}, "on_each_pair's_order": {"agree": 0, "disagree": 0, "too_close_to_tell": 3}, "mean_difference": -0.07, "mean_absolute_difference_as_percent_of_the_mean_size": 19.1, "mean_absolute_difference_in_changes_between_members_as_percent_of_their_mean_size": null}, "RPBE against r²SCAN+rVV10": {"on_each_member's_sign": {"agree": 0, "disagree": 3}, "on_each_pair's_order": {"agree": 0, "disagree": 0, "too_close_to_tell": 3}, "mean_difference": 0.6, "mean_absolute_difference_as_percent_of_the_mean_size": 163.6, "mean_absolute_difference_in_changes_between_members_as_percent_of_their_mean_size": null}, "ωB97M-V on a cluster against r²SCAN+rVV10": {"on_each_member's_sign": {"agree": 3, "disagree": 0}, "on_each_pair's_order": {"agree": 0, "disagree": 0, "too_close_to_tell": 3}, "mean_difference": -0.127, "mean_absolute_difference_as_percent_of_the_mean_size": 34.5, "mean_absolute_difference_in_changes_between_members_as_percent_of_their_mean_size": null}}}, {"quantity": "the reaction energy, in eV", "methods_and_checks": ["Plane-wave PAW DFT on slabs in the DFT code, with no zero-point terms. A learned potential proposed the structures, r²SCAN+rVV10 converged them, and any other method is a single point on those. This sort of step missed our check against measurements. Against 3 measured activation energies of hydrides' and HCl's sticking on Si(001) and Ge(001), with zero-point terms added and the lowest of our mechanisms for each, r²SCAN+rVV10 was off by 0.33 eV on average (98% of their mean size), and too low in each. On the same structures the error was 0.26 eV (77%) in HSE06-D3(BJ), 0.21 eV (62%) in rev-vdW-DF2, 0.19 eV (57%) in RPBE. An apparent activation energy of sticking is only a rough measure of the saddle's energy from the gas. RPBE has no dispersion term, so can put a state that dispersion binds, as it does a large adsorbed molecule, far too high. The methods' agreement is therefore also counted without it. A value “on a cluster” is a hybrid's on the slab, corrected to the named method on a cluster that is cut from it, and so isn't independent of that hybrid's."], "members": [{"member": "at two bonded surface atoms (bare Ge and bare Ge)", "r²SCAN+rVV10": -1.63, "CCSD(T) on a cluster": -1.77, "HSE06-D3(BJ)": -1.86, "rev-vdW-DF2": -1.38, "RPBE": -0.45, "ωB97M-V on a cluster": -1.78}, {"member": "at two bonded surface atoms (bare Si and bare Ge)", "r²SCAN+rVV10": -2.11, "CCSD(T) on a cluster": -2.25, "HSE06-D3(BJ)": -2.33, "rev-vdW-DF2": -1.87, "RPBE": -0.94, "ωB97M-V on a cluster": -2.27}, {"member": "at two bonded surface atoms (bare Si and bare Si)", "r²SCAN+rVV10": -2.38, "CCSD(T) on a cluster": -2.47, "HSE06-D3(BJ)": -2.59, "rev-vdW-DF2": -2.21, "RPBE": -1.28, "ωB97M-V on a cluster": -2.48}], "agreement": {"margin": 0.03, "all methods but CCSD(T) on a cluster and RPBE and ωB97M-V on a cluster": {"on_each_member's_sign": {"agree": 3, "disagree": 0}, "on_each_pair's_order": {"agree": 3, "disagree": 0}}, "all methods": {"on_each_member's_sign": {"agree": 3, "disagree": 0}, "on_each_pair's_order": {"agree": 3, "disagree": 0}}, "HSE06-D3(BJ) against r²SCAN+rVV10": {"on_each_member's_sign": {"agree": 3, "disagree": 0}, "on_each_pair's_order": {"agree": 3, "disagree": 0}, "mean_difference": -0.22, "mean_absolute_difference_as_percent_of_the_mean_size": 10.8, "mean_absolute_difference_in_changes_between_members_as_percent_of_their_mean_size": 2.7}, "rev-vdW-DF2 against r²SCAN+rVV10": {"on_each_member's_sign": {"agree": 3, "disagree": 0}, "on_each_pair's_order": {"agree": 3, "disagree": 0}, "mean_difference": 0.22, "mean_absolute_difference_as_percent_of_the_mean_size": 10.8, "mean_absolute_difference_in_changes_between_members_as_percent_of_their_mean_size": 10.7}, "CCSD(T) on a cluster against r²SCAN+rVV10": {"on_each_member's_sign": {"agree": 3, "disagree": 0}, "on_each_pair's_order": {"agree": 3, "disagree": 0}, "mean_difference": -0.123, "mean_absolute_difference_as_percent_of_the_mean_size": 6.0, "mean_absolute_difference_in_changes_between_members_as_percent_of_their_mean_size": 6.7}, "RPBE against r²SCAN+rVV10": {"on_each_member's_sign": {"agree": 3, "disagree": 0}, "on_each_pair's_order": {"agree": 3, "disagree": 0}, "mean_difference": 1.15, "mean_absolute_difference_as_percent_of_the_mean_size": 56.4, "mean_absolute_difference_in_changes_between_members_as_percent_of_their_mean_size": 10.7}, "ωB97M-V on a cluster against r²SCAN+rVV10": {"on_each_member's_sign": {"agree": 3, "disagree": 0}, "on_each_pair's_order": {"agree": 3, "disagree": 0}, "mean_difference": -0.137, "mean_absolute_difference_as_percent_of_the_mean_size": 6.7, "mean_absolute_difference_in_changes_between_members_as_percent_of_their_mean_size": 8.0}}}]}